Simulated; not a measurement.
{"formula": "IrOF2", "space_group": "Pca2_1", "property": "one free layer's structure and bands, and the energy to peel it off the crystal", "method": {"name": "r²SCAN+rVV10", "program": "dft", "known_error": "Layers with moments or a Hubbard U are all but untested against measurement, and in our tests of r²SCAN+rVV10 on others its exfoliation energies lay within the wide scatter of measurements for three crystals and 35% under the one measurement for a fourth, and of gapless layers only graphene has been compared, whose work function it put 0.3 eV too low."}, "notes": ["The layer's values leave out spin–orbit coupling.", "The free layer keeps the order of spins that it has within the crystal, and no other was tried.", "Without a Hubbard U, r²SCAN can turn an insulating oxide or halide with moments into a metal, so the real layer may have a gap.", "The shortest contact between the crystal's layers is F–F.", "The layer was relaxed with about 14 Å of vacuum between its images, keeping its symmetry, and wasn't tested for distortions or unstable vibrations. Its cell is converged to about 0.3% by its stress, with any steps made between relaxations in fixed cells.", "The space group and the ground state are the bulk crystal's, as are the sizes of the errors in the later notes, though their warnings about the method hold for the layer too.", "The remaining notes are on the crystal's structure and ground state.", "Without a U, r²SCAN+rVV10 can turn an insulating oxide or halide with moments into a metal.", "The magnetic orders were compared without spin–orbit coupling, which is strong on Ir, and can change which is lowest.", "r²SCAN+rVV10 can give a metal moments that are too large, or that the real one lacks, and can choose the wrong order."], "caution": "Some of these results are doubtful; see the notes after them.", "values": {"exfoliation_energy_meV_per_Å2": 20.5, "exfoliation_energy_meV_per_atom": 31, "exfoliation_energy_from_a_better_stacking_meV_per_Å2": 20.9, "layer_band_gap_eV": 0.0, "layer_states_at_fermi_level_per_eV_per_atom": 0.36, "layer_work_function_eV": 8.66, "layer_magnetic_order": "ferromagnetic", "layer_net_moment_μB_per_formula_unit": 0.86, "layer_thickness_between_outermost_nuclei_Å": 5.69, "layer_strain_when_freed_percent": 0.0, "layer_spacing_in_the_crystal_Å": 7.43, "shortest_contact_between_layers_Å": 2.68}, "structure": {"free_layer": {"layer_group_in_its_standard_setting": "pb2_1a", "cell": {"a": 4.922, "b": 4.924, "gamma": 90.0}, "columns": ["element", "x", "y", "height_Å", "moment_within_its_sphere_μB"], "atoms": [["Ir", 0.51, 0.5576, -1.185, 0.36], ["Ir", 0.99, 0.0576, -1.185, 0.36], ["Ir", 0.01, 0.5576, 1.185, 0.36], ["Ir", 0.49, 0.0576, 1.185, 0.36], ["O", 0.6531, 0.2091, -0.506, 0.2], ["O", 0.8469, 0.709, -0.506, 0.2], ["O", 0.1531, 0.2091, 0.506, 0.2], ["O", 0.3469, 0.709, 0.506, 0.2], ["F", 0.6427, 0.4423, -2.844, 0.09], ["F", 0.8573, 0.9423, -2.844, 0.09], ["F", 0.1583, 0.399, -1.925, 0.02], ["F", 0.3417, 0.899, -1.925, 0.02], ["F", 0.6583, 0.399, 1.925, 0.02], ["F", 0.8417, 0.899, 1.925, 0.02], ["F", 0.1427, 0.4423, 2.844, 0.09], ["F", 0.3573, 0.9423, 2.844, 0.09]], "relaxed_in": "r²SCAN+rVV10"}, "bulk_crystal": {"cell": {"a": 4.922, "b": 7.425, "c": 4.924}, "sites": [["Ir", "4a", 0.0098, 0.1593, 0], ["O", "4a", 0.1529, 0.0684, 0.3488], ["F", "4a", 0.1429, 0.3832, 0.1148], ["F", "4a", 0.1581, 0.7425, 0.1581]], "relaxed_in": "r²SCAN+rVV10", "starting_structure": "a calculated one from the Open Quantum Materials Database"}}, "ground_state": {"method": "r²SCAN+rVV10", "program": "dft", "energy_above_hull_meV_per_atom": 43, "magnetic_order": "ferromagnetic", "kind_of_order_is_decided_in_this_method": false}, "notes_on_the_results": {"notes": ["By an estimate from runs of rigid layers, the crystal would gain 0.4 meV/Å² by sliding its layers to another stacking.", "The remaining notes are on the crystal's structure and ground state.", "The magnetic order is undecided, since the lowest states are too close to rank with confidence.", "Spin–orbit coupling takes the ground state's density of states at the Fermi level from 0.37 to 0.24 per eV per atom."]}, "run_times": {"this_property": ["r²SCAN+rVV10 single point, 27 runs (16 atoms, spin-polarised): from 23 s (121 k-points, cell with vacuum) to 2.5 min (1,089 k-points) on 16 vCPUs (AMD EPYC), summing to 47 min.", "r²SCAN+rVV10 relaxation in a fixed cell, 3 runs (16 atoms, 121 k-points, spin-polarised, cell with vacuum): from 29 s (4 steps) to 34 s (6 steps) on 16 vCPUs (AMD EPYC), summing to 93 s.", "r²SCAN+rVV10 single point with band energies, 2 runs (16 atoms, 121 k-points, spin-polarised, cell with vacuum): 43 s (bands at 8 k-points) and 68 s (bands at 126 k-points) on 16 vCPUs (AMD EPYC).", "Together these used 13 vCPU-hours."]}}